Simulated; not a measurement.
{"formula": "Ni4CBi2", "space_group": "I4/mmm", "property": "orbital make-up of the electronic states", "method": {"name": "r²SCAN, with Löwdin's projections of the states", "program": "our DFT code", "known_error": "In our tests on 61 crystals, our DFT code and VASP agreed within 0.05 eV on a centre and 1 point on a share nine times in ten, but another choice of orbitals often changes a share by 10 to 60% of itself, and typically moves a centre by 0.1 eV, or by 0.3 for an early metal's d and 0.7 for a metal's p."}, "notes": ["Our DFT code projects the states on free atoms' orbitals, made orthogonal by Löwdin's method, and our own script averages over energy, so counts and shares are approximate.", "A shell's centre is the mean energy of the middle 80% of its filled states, over all its element's atoms, and its marks are the means around their 10% and 90% points. Its count includes its share of the bonds, so a formally empty shell has one too.", "Energies are from the Fermi level, and states are counted down to −12 eV, or −17 for C 2p, Bi 6s and Bi 6p. A shell may have gaps between its marks, so its centre is a mean and needn't be a level. Weight in a distant band can pull a mark far out, and the centre too.", "Densities of states are of both spins, and are converged to about 5%, except beside narrow peaks and in dips. Those at the Fermi level are averaged over about 0.1 eV, so beside a steep edge they take in its tail.", "The rest of the states lies in shells that aren't named, such as most elements' outer s, or in no orbital, as between the atoms. Most metals' empty p shells aren't projected on, so their neighbours' counts and shares take in part of that weight.", "These states are calculated without spin–orbit coupling, which would split Bi 6p."], "structure": {"cell": {"a": 3.843, "c": 14.139}, "sites": [["Ni", "4c", 0, 0.5, 0], ["Ni", "4e", 0, 0, 0.1283], ["C", "2a", 0, 0, 0], ["Bi", "4e", 0, 0, 0.3345]], "relaxed_in": "r²SCAN", "starting_structure": "a calculated one from the Alexandria database"}, "values": {"filled_shells": {"Ni 3d": {"electrons_per_atom": 8.8, "centre_eV": -2.03, "lower_mark_eV": -4.1, "upper_mark_eV": -0.8}, "C 2p": {"electrons_per_atom": 3.5, "centre_eV": -5.94, "lower_mark_eV": -7.1, "upper_mark_eV": -3.0}, "Bi 6s": {"electrons_per_atom": 1.9, "centre_eV": -11.28, "lower_mark_eV": -12.7, "upper_mark_eV": -5.5}, "Bi 6p": {"electrons_per_atom": 3.3, "centre_eV": -3.74, "lower_mark_eV": -6.5, "upper_mark_eV": -1.1}}, "states_at_the_fermi_level_per_eV_per_atom": 0.47, "mean_states_per_eV_per_atom_in_ranges_from_the_fermi_level": {"−1.5 to 0 eV": 1.28, "−0.3 to 0 eV": 0.52, "0 to 0.3 eV": 0.47, "0 to 1.5 eV": 0.41}, "shares_at_the_fermi_level_percent": {"Ni 3d": 56, "Bi 6p": 21, "C 2p": 9, "Bi 6s": 4, "the rest": 10}, "states_at_the_fermi_level_per_eV_per_atom_of_its_element": {"Ni 3d": 0.46, "C 2p": 0.3, "Bi 6s": 0.059, "Bi 6p": 0.34}}, "ground_state": {"method": "r²SCAN", "program": "our DFT code", "energy_above_hull_meV_per_atom": 135, "magnetic_order": "none"}, "notes_on_the_results": {"notes": ["Within 1.5 eV of the Fermi level the density of states, per eV and atom and averaged over about 0.1 eV, is highest (2.78) at −1.20 eV. It stays above half of that from −2.33 to −0.98 eV, which reaches beyond those 1.5 eV. Within 1.5 eV of the Fermi level it is lowest (0.27) at +1.25 eV."]}, "run_times": {"this_property": ["Our DFT code, r²SCAN single point with density of states (7 atoms, 10×10×10 k-mesh, 18×18×18 k-mesh for the density of states): 39 s on 16 vCPUs (Intel Xeon)."]}}